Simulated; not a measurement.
{"formula": "Ni2MnBr6", "space_group": "C2/m", "property": "relaxed structure and formation energy", "method": {"name": "r²SCAN+U+rVV10 (U = 2.4 eV on Ni and 1.7 eV on Mn)", "program": "dft", "known_error": "On oxides and halides with a U in our tests, it missed measured formation enthalpies by 0.03 eV per atom and volumes by 2% on average. Its competing phases and elements may have used any of our builds. Put on one zero, their energies agreed within 0.13 meV per atom in nine of ten, but about one magnetic run in fifty ended in another state."}, "notes": ["A learned potential took the relaxation's first steps, and DFT finished it. No distortion of lower symmetry was looked for, except any that an order of spins or orbitals brings, so the crystal may be unstable against one.", "The hull is built from a list of measured and predicted phases of these elements, in the same method. Most of those were relaxed by a learned potential and then loosely by DFT, which in a few left the potential's cell as it was.", "The energies of the metals with a U, and of O₂, F₂ and Cl₂, each have a shift that is fitted to measured formation enthalpies.", "A label such as Br1 counts that element's sites, in the structure's order.", "The formation energy is relative to Ni's fitted energy, Mn's fitted energy and solid Br₂.", "Our list of phases has no other structure of this formula, so none was compared.", "Its gap is called direct or indirect in the zone of the magnetic cell, which is twice as large as the crystal's primitive cell and folds its bands.", "In our tests on five chlorides and bromides, the gap in r²SCAN with a U was up to 1.5 eV too narrow.", "r²SCAN+U+rVV10 can choose the wrong magnetic order, or give one to a crystal that really has none."], "values": {"formation_energy_eV_per_atom": -0.855, "energy_above_hull_meV_per_atom": 8, "band_gap_eV": 2.16, "gap_is_direct": false, "least_direct_gap_eV": 2.17, "density_g_per_cm3": 4.85, "volume_Å3_per_atom": 24.82, "magnetic_order": "antiferromagnetic", "kind_of_order_is_decided_in_this_method": true, "net_moment_μB_per_formula_unit": 0.0, "dimensions_of_bonding": 2, "is_polar": false, "nearest_neighbours_Å": {"Ni–Br": 2.55, "Mn–Br": 2.66}, "neighbours": {"Ni": "6 Br (1 at 2.55, 2 at 2.56 and 3 at 2.57 Å) [NiBr₆ octahedron]", "Mn": "6 Br (4 at 2.66 and 2 at 2.68 Å) [MnBr₆ octahedron, angles 86 to 94°]", "Br1": "2 Ni at 2.57 Å and 1 Mn at 2.68 Å", "Br2": "3 Ni (1 at 2.55 and 2 at 2.56 Å)", "Br3": "1 Ni at 2.57 Å and 2 Mn at 2.66 Å"}, "shortest_distances_of_other_pairs_Å": {"Ni–Ni": 3.68, "Mn–Mn": 3.72, "Ni–Mn": 3.76}, "lowest_mixture_of_other_formulas": [{"formula": "NiBr2", "space_group": "R-3m", "share_of_atoms": 0.667, "formation_energy_eV_per_atom": -0.666, "structure_is_from": "the Materials Project"}, {"formula": "MnBr2", "space_group": "P-3m1", "share_of_atoms": 0.333, "formation_energy_eV_per_atom": -1.259, "structure_is_from": "the Materials Project"}], "energy_above_that_mixture_meV_per_atom": 8}, "structure": {"cell": {"a": 13.976, "b": 3.718, "c": 8.954, "beta": 106.21}, "sites": [["Ni", "4i", 0.3319, 0, 0.6634], ["Mn", "2a", 0, 0, 0], ["Br", "4i", 0.0372, 0, 0.3102], ["Br", "4i", 0.2987, 0, 0.3684], ["Br", "4i", 0.3587, 0, 0.9596]], "relaxed_in": "r²SCAN+U+rVV10 (U = 2.4 eV on Ni and 1.7 eV on Mn)", "before_relaxation": {"source": "a calculated one from the Alexandria database", "space_group": "C2/m", "cell": {"a": 14.698, "b": 3.741, "c": 9.965, "beta": 113.55}, "sites": [["Ni", "4i", 0.3323, 0, 0.6633], ["Mn", "2a", 0, 0, 0], ["Br", "4i", 0.0385, 0, 0.2885], ["Br", "4i", 0.2961, 0, 0.392], ["Br", "4i", 0.3593, 0, 0.9359]]}}, "notes_on_the_results": {"notes": ["Through its 6 Br, Ni shares edges with 4 Ni and 2 Mn. Through its 6 Br, Mn shares edges with 4 Ni and 2 Mn.", "The strongest bonds, judged by their lengths, form layers, and the shortest contact between those is Br–Br at 3.80 Å.", "Occupations of the d shells' natural orbitals, out of 1 for each spin, with U = 1.7 eV on Mn and 2.4 eV on Ni: Ni, majority 1.00 × 5 and minority 1.00 × 3, 0.20 × 2; Mn, majority 1.00 × 5 and minority 0.11, 0.10, 0.02 × 3."]}, "run_times": {"relaxation_and_ground_state": ["The learned potential PET-OMat, first guess at the structure, which DFT may not use (9 atoms): 7 s on 4 vCPUs (Intel Xeon).", "r²SCAN+U+rVV10 single point, 12 runs (spin-polarised): from 8 s (9 atoms, 36 k-points, light settings) to 24 s (18 atoms, 20 k-points, light settings) on 4 vCPUs (Intel Xeon), summing to 3.5 min.", "r²SCAN+U+rVV10 single point, 10 runs (spin-polarised, light settings): from 7 s (9 atoms, 96 k-points) to 19 s (18 atoms, 48 k-points) on 16 vCPUs (Intel Xeon), summing to 1.8 min.", "r²SCAN+U+rVV10 relaxation, 6 runs (spin-polarised): from 6 s (9 atoms, 48 k-points, 2 steps) to 29 s (9 atoms, 200 k-points, 2 steps) on 16 vCPUs, summing to 1.8 min.", "r²SCAN+U+rVV10 single point with band energies, 2 runs (18 atoms, 100 k-points, spin-polarised): 54 s (bands at 60 k-points) and 59 s (bands at 75 k-points) on 16 vCPUs (Intel Xeon).", "Together these used 1.7 vCPU-hours."]}}